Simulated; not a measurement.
{"formula": "LaCeH2S2", "space_group": "P-6m2", "property": "band gap", "method": {"name": "HSE06, without phonons or spin–orbit coupling", "program": "dft", "known_error": "We have no test on such magnets, and in our tests on 44 magnetic insulators of 3d metals HSE06 missed the measured gap by 0.7 eV on average."}, "notes": ["The remaining notes are on the crystal's structure and ground state.", "r²SCAN leaves the 4f electron of trivalent Ce at the Fermi level, which can make an insulator a metal. A partly filled 4f shell has several states in r²SCAN, and a calculation can end in one that is up to 0.1 eV per atom above the lowest.", "r²SCAN can choose the wrong magnetic order, or give one to a crystal that really has none."], "caution": "The crystal's structure or ground state is in some doubt; see the notes after the results.", "structure": {"cell": {"a": 4.021, "c": 7.616}, "sites": [["La", "1a", 0, 0, 0], ["Ce", "1d", "1/3", "2/3", 0.5], ["H", "1b", 0, 0, 0.5], ["H", "1c", "1/3", "2/3", 0], ["S", "2i", "2/3", "1/3", 0.2527]], "relaxed_in": "r²SCAN", "starting_structure": "a calculated one from the Open Quantum Materials Database"}, "values": {"band_gap_eV": 2.45, "gap_type": null, "least_direct_gap_eV": null}, "ground_state": {"method": "r²SCAN", "program": "dft", "energy_above_hull_meV_per_atom": 1, "band_gap_eV": 0.49, "magnetic_order": "ferromagnetic", "kind_of_order_is_decided_in_this_method": false}, "notes_on_the_results": {"notes": ["Whether the gap is direct is left open, since the calculated cell, of 24 atoms, is nearly 4 copies of a smaller one, whose bands it folds together.", "HSE06 was started in more than one way, since it can stay in whichever state of an open shell it begins with.", "The run that is given began from a filling of the orbitals that a search in PBEsol+U had found, with a U on the d or f orbitals in its semilocal first stage alone.", "It ends 2.0 meV per atom below the state that HSE06 reaches from r²SCAN's moments alone, on the same structure.", "Its run allowed the orbitals less symmetry than the structure, which wasn't relaxed in that state.", "If they have broken that symmetry, a distortion would probably widen the gap, and an edge may lie at only some of the k-points that the structure makes equivalent.", "The remaining notes are on the crystal's structure and ground state.", "The magnetic order is undecided, since an order that lay near or below parallel spins in rougher runs has no final run on this structure.", "A distortion to a lower symmetry shifts atoms by up to 0.01 Å, which is averaged out in the structure that is given.", "The bands, in both functionals, are those of the cell of 24 atoms that gives the energy. It is made of copies or near copies of a smaller one, of 6 atoms, but a fresh r²SCAN run in that ended 5.0 meV per atom higher, with a gap of 0.44 eV on its own k-mesh. Such a difference can come from another state of the electrons, from a slight distortion that is lost, or from the k-mesh.", "A further r²SCAN start on the same structure and k-points, with the DFT code's light search for a lower state, ended at the same energy. That search tries few states, and is no full test of this one's stability, so there may be a lower one, with other bands."]}, "run_times": {"this_property": ["HSE06 single point with band energies (24 atoms, 3×3×3 k-mesh, bands at 6 k-points, spin-polarised): 29 min on 16 vCPUs (Intel Xeon).", "HSE06 single point with band energies (24 atoms, 3×3×3 k-mesh, bands at 6 k-points, spin-polarised): 9.7 min on 32 vCPUs (Intel Xeon).", "PBEsol+U single point, 3 runs (24 atoms, 9 k-points, spin-polarised): 26 to 85 s each on 16 vCPUs (Intel Xeon), summing to 2.6 min.", "PBEsol+U search for the lowest filling of the orbitals (24 atoms, 9 k-points, spin-polarised, light settings): 41 s on 16 vCPUs (Intel Xeon).", "Together these used 14 vCPU-hours."]}}